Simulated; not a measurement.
{"formula": "HfZrSi2O8", "space_group": "I-4m2", "property": "band gap", "method": {"name": "HSE06, without phonons or spin–orbit coupling, but for the values that name the coupling", "program": "dft"}, "notes": ["The change that spin–orbit coupling makes to the gap is from HSE06 made self-consistent with it.", "Coordinates of k are in the reciprocal axes of the conventional cell."], "structure": {"cell": {"a": 6.603, "c": 5.98}, "sites": [["Hf", "2a", 0, 0, 0], ["Zr", "2c", 0, 0.5, 0.25], ["Si", "2b", 0, 0, 0.5], ["Si", "2d", 0, 0.5, 0.75], ["O", "8i", 0.1836, 0, 0.6804], ["O", "8i", 0.315, 0, 0.0712]], "relaxed_in": "r²SCAN", "starting_structure": "a calculated one from the Alexandria database"}, "values": {"band_gap_eV": 6.54, "gap_type": "indirect", "valence_top_at": "Γ", "conduction_bottom_at": "zone-boundary point k = (0.5, 0.5, 0)", "least_direct_gap_eV": 6.93, "least_direct_gap_at": "Γ", "band_gap_with_spin_orbit_eV": 6.54, "least_direct_gap_with_spin_orbit_eV": 6.93}, "ground_state": {"method": "r²SCAN", "program": "dft", "energy_above_hull_meV_per_atom": 0, "band_gap_eV": 5.33, "band_gap_with_spin_orbit_eV": 5.33, "magnetic_order": "none"}, "notes_on_the_results": {"on_the_method": {"known_error": "In our tests on 19 crystals other than halides to which it gave over 6 eV, HSE06 missed the measured gap, mostly an edge of absorption, by 0.65 eV on average, and was usually too narrow."}}, "run_times": {"this_property": ["HSE06 single point with band energies, 2 runs (12 atoms): 13 s (3×3×3 k-mesh, bands at 1 k-point) and 17 s (45 k-points, bands at 5 k-points) on 16 vCPUs (AMD EPYC).", "HSE06+SOC single point with band energies (12 atoms, 3×3×3 k-mesh, bands at 1 k-point): 61 s on 16 vCPUs (AMD EPYC).", "Together these used 24 vCPU-minutes."]}}